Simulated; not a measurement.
{"formula": "Mo2GaC", "space_group": "P6_3/mmc", "property": "surface energy and work function", "of": {"face": "(1 0 -1 1)", "terminations": ["Ga, with Mo at 0.45 Å and C at 1.08 Å beneath it as cut", "Mo, with C at 1.09 Å beneath it as cut"]}, "method": {"name": "r²SCAN on a slab", "program": "dft", "known_error": "In our r²SCAN tests, work functions were 0.2 eV too low on average and up to 0.7 (37 faces of 16 crystals), and five elements' mean surface energies within 21% of measurement; compounds' are untested."}, "notes": ["The surface stress is rough: in our test on one face of a metal, it went from 0.8 to 1.9 N/m with the mesh and the thickness.", "The cut isn't flat, but goes round some atoms.", "The cut breaks 29.4 Mo–Mo (2.92 to 3.06 Å), 12.3 Mo–Ga (2.75 Å), 9.8 Ga–Ga (3.06 Å) and 9.8 Mo–C (2.11 Å) bonds per nm², for the two new faces together.", "The slab's two sides differ, so its energy and stress are their means, and any pair of numbers is in the order of the terminations.", "The slab is bare and stoichiometric. A learned potential (PET-OMat) chose its cut and starting positions, from which r²SCAN relaxed it, with its middle held. A reconstruction may have been missed, and no other thickness was tried."], "structure": {"cell": {"a": 3.056, "c": 13.089}, "sites": [["Mo", "4f", "1/3", "2/3", 0.5889], ["Ga", "2c", "1/3", "2/3", 0.25], ["C", "2a", 0, 0, 0]], "relaxed_in": "r²SCAN", "starting_structure": "a calculated one from the Materials Project", "slab": {"atoms": 32, "thickness_A": 10.4, "surface_cell": {"a": 3.06, "b": 13.44, "gamma": 83.5}}}, "values": {"mean_surface_energy_J_per_m2": 1.95, "work_function_eV": [4.23, 3.85], "mean_tensile_surface_stress_averaged_over_directions_N_per_m": 2.7, "outer_atoms_move_out_from_slab_middle_A": [{"Ga": -0.15}, {"Mo": -0.24}]}, "ground_state": {"method": "r²SCAN", "program": "dft", "energy_above_hull_meV_per_atom": 46, "magnetic_order": "none"}, "run_times": {"this_property": ["The learned potential PET-OMat, first guess at the structure, which DFT may not use (8 atoms): 12 s on 4 vCPUs (AMD EPYC).", "The learned potential PET-OMat, screening and relaxations of candidate slabs, 3 runs (at most 112 atoms): from 17 s (1 face) to 2.9 min (13 faces) on 16 vCPUs (Intel Xeon), summing to 4.0 min.", "r²SCAN relaxation in a fixed cell, 2 runs (32 atoms, 36 k-points, cell with vacuum, 5 steps): 3.5 to 5.2 min each on 16 vCPUs.", "r²SCAN relaxation in a fixed cell (8 atoms, 144 k-points, cell with vacuum, 4 steps): 19 s on 4 vCPUs (AMD EPYC).", "r²SCAN single point, 2 runs (32 atoms, 90 k-points, cell with vacuum): 48 to 93 s each on 16 vCPUs (AMD EPYC).", "r²SCAN single point, 4 runs (8 atoms): from 15 s (1,620 k-points) to 3.1 min (2,250 k-points) on 4 vCPUs (AMD EPYC), summing to 5.0 min.", "Together these used 4.4 vCPU-hours.", "These runs were for 3 cuts of its faces together."]}}